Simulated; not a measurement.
{"formula": "Rb2KScF6", "space_group": "I4/m", "property": "surface energy and band edges", "of": {"face": "(1 1 2)", "termination": "2 F, with F at 1.04 Å beneath it as cut"}, "method": {"name": "r²SCAN on a slab, with HSE06 for the band edges that are marked so", "program": "dft", "known_error": "In our tests on ten faces, ionisation energies were on average 0.4 eV off in HSE06 and 0.8 in r²SCAN, and up to 1.1 and 1.7 too low (MgO), and seven faces' affinities 0.3 and 0.4 eV off on average, and up to 0.9 and 1.2; the surface energy is untested."}, "notes": ["The band edges are the crystal's own, and leave out the face's states in the gap.", "The cut breaks 21.1 Rb–F (2.87 to 3.58 Å) and 7.0 K–F (2.55 Å) bonds per nm², for the two new faces together.", "The slab is bare and stoichiometric. A learned potential (PET-OMat) chose its cut and starting positions, from which r²SCAN relaxed it, with its middle held. A reconstruction may have been missed.", "The remaining notes are on the crystal's structure and ground state.", "The gap of a halide in r²SCAN is typically 25 to 35% too narrow, by our tests."], "caution": "Some of these results are doubtful; see the notes after them.", "structure": {"cell": {"a": 6.298, "c": 9.151}, "sites": [["Rb", "4d", 0, 0.5, 0.25], ["K", "2a", 0, 0, 0], ["Sc", "2b", 0, 0, 0.5], ["F", "4e", 0, 0, 0.2789], ["F", "8h", 0.2239, 0.3379, 0]], "relaxed_in": "r²SCAN", "starting_structure": "a measured one from the Crystallography Open Database", "slab": {"atoms": 60, "thickness_A": 19.1, "surface_cell": {"a": 6.38, "b": 8.91, "gamma": 90.0}}}, "values": {"surface_energy_J_per_m2": 0.37, "ionisation_energy_eV": 8.37, "electron_affinity_eV": 0.82, "ionisation_energy_hse06_eV": 9.47, "electron_affinity_hse06_eV": 0.65, "gap_at_face_eV": 6.6, "filled_surface_states_above_valence_top_eV": 0.61, "empty_surface_states_below_conduction_bottom_eV": 0.34, "tensile_surface_stress_averaged_over_directions_N_per_m": -0.2, "outer_atoms_move_out_from_slab_middle_A": {"F": -0.26}}, "ground_state": {"method": "r²SCAN", "program": "dft", "energy_above_hull_meV_per_atom": 0, "magnetic_order": "none"}, "notes_on_the_results": {"notes": ["The lowest of the face's empty states lies only 1.16 eV under the vacuum level, and so may reach well outside the face.", "The gap is wider than any in our tests, so the band edges may be off by more than in those."]}, "run_times": {"this_property": ["The learned potential PET-OMat, first guess at the structure, which DFT may not use (10 atoms): 9 s on 4 vCPUs (AMD EPYC).", "The learned potential PET-OMat, screening and relaxations of candidate slabs, 3 runs (at most 128 atoms): from 93 s (1 face) to 11 min (13 faces) on 16 vCPUs (AMD EPYC), summing to 15 min.", "r²SCAN relaxation in a fixed cell, 7 runs (cell with vacuum): from 16 s (30 atoms, 9 k-points, 4 steps) to 60 s (100 atoms, 4 k-points, 7 steps) on 16 vCPUs (AMD EPYC), summing to 3.8 min.", "r²SCAN single point, 9 runs (cell with vacuum): from 13 s (40 atoms, 4 k-points) to 55 s (100 atoms, 9 k-points) on 16 vCPUs (AMD EPYC), summing to 3.9 min.", "r²SCAN single point, 6 runs: from 10 s (10 atoms, 96 k-points) to 26 s (30 atoms, 16 k-points, cell with vacuum) on 4 vCPUs (AMD EPYC), summing to 98 s.", "r²SCAN single point with band energies, 3 runs (cell with vacuum): from 18 s (50 atoms, 16 k-points, bands at 11 k-points) to 1.9 min (100 atoms, 9 k-points, bands at 20 k-points) on 16 vCPUs (AMD EPYC), summing to 3.1 min.", "r²SCAN single point with band energies, 2 runs (10 atoms, bands at 1 k-point): 5 s (3×3×3 k-mesh) and 7 s (4×4×4 k-mesh) on 4 vCPUs (AMD EPYC).", "HSE06 single point with band energies (10 atoms, 3×3×3 k-mesh, bands at 2 k-points): 9 s on 16 vCPUs (AMD EPYC).", "HSE06 single point, 3 runs (4 k-points, cell with vacuum): from 21 s (30 atoms) to 79 s (60 atoms) on 16 vCPUs (AMD EPYC), summing to 2.5 min.", "Together these used 7.8 vCPU-hours.", "These runs were for 4 cuts of its faces together."]}}